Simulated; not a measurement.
{"formula": "Ag5In", "space_group": "Amm2", "property": "orbital make-up of the electronic states", "method": {"name": "r²SCAN, with Löwdin's projections of the states", "program": "our DFT code", "known_error": "In our tests on 61 crystals, our DFT code and VASP agreed within 0.05 eV on a centre and 1 point on a share nine times in ten, but another choice of orbitals often changes a share by 10 to 60% of itself, and typically moves a centre by 0.1 eV, or by 0.3 for an early metal's d and 0.7 for a metal's p."}, "notes": ["Our DFT code projects the states on free atoms' orbitals, made orthogonal by Löwdin's method, and our own script averages over energy, so counts and shares are approximate.", "A shell's centre is the mean energy of the middle 80% of its filled states, over all its element's atoms, and its marks are the means around their 10% and 90% points. Its count includes its share of the bonds, so a formally empty shell has one too.", "Energies are from the Fermi level, and states are counted down to −12 eV, or −17 for In 5s and In 5p. A shell may have gaps between its marks, so its centre is a mean and needn't be a level. Weight in a distant band can pull a mark far out, and the centre too.", "Densities of states are of both spins, and are converged to about 5%, except beside narrow peaks and in dips. Those at the Fermi level are averaged over about 0.1 eV, so beside a steep edge they take in its tail.", "These states are calculated without spin–orbit coupling, which would split In 5p."], "caution": "Some of these results are doubtful; see the notes after them.", "structure": {"cell": {"a": 4.783, "b": 3.018, "c": 15.02}, "sites": [["Ag", "2a", 0, 0, 0], ["Ag", "2a", 0, 0, 0.3301], ["Ag", "2a", 0, 0, 0.6641], ["Ag", "2b", 0.5, 0, 0.2132], ["Ag", "2b", 0.5, 0, 0.5511], ["In", "2b", 0.5, 0, 0.8824]], "relaxed_in": "r²SCAN", "starting_structure": "a calculated one from the Alexandria database"}, "values": {"filled_shells": {"Ag 4d": {"electrons_per_atom": 9.9, "centre_eV": -4.93, "lower_mark_eV": -6.2, "upper_mark_eV": -3.7}, "In 5s": {"electrons_per_atom": 1.3, "centre_eV": -6.08, "lower_mark_eV": -8.9, "upper_mark_eV": -1.3}, "In 5p": {"electrons_per_atom": 2.6, "centre_eV": -3.5, "lower_mark_eV": -7.0, "upper_mark_eV": -0.6}}, "states_at_the_fermi_level_per_eV_per_atom": 0.24, "mean_states_per_eV_per_atom_in_ranges_from_the_fermi_level": {"−1.5 to 0 eV": 0.27, "−0.3 to 0 eV": 0.24, "0 to 0.3 eV": 0.27, "0 to 1.5 eV": 0.27}, "shares_at_the_fermi_level_percent": {"In 5p": 27, "Ag 4d": 12, "In 5s": 7, "the rest": 54}, "states_at_the_fermi_level_per_eV_per_atom_of_its_element": {"Ag 4d": 0.036, "In 5s": 0.096, "In 5p": 0.38}}, "ground_state": {"method": "r²SCAN", "program": "our DFT code", "energy_above_hull_meV_per_atom": 20, "magnetic_order": "none"}, "notes_on_the_results": {"notes": ["Within 1.5 eV of the Fermi level the density of states, per eV and atom and averaged over about 0.1 eV, is highest (0.31) at −0.80 eV. Within 1.5 eV of the Fermi level it is lowest (0.23) at −0.40 eV.", "The rest of the states lies in shells that aren't named, such as most elements' outer s, or in no orbital, as between the atoms. At the Fermi level it is so large that the named shells are a poor description. Most metals' empty p shells aren't projected on, so their neighbours' counts and shares take in part of that weight.", "The remaining notes are on the crystal's structure and ground state.", "Another structure of this formula, one from Alexandria in space group C2/m, lies 20 meV per atom below the crystal."]}, "run_times": {"this_property": ["Our DFT code, r²SCAN single point with density of states (6 atoms, 1,152 k-points, 6,776-point k-mesh for the density of states): 83 s on 16 vCPUs (Intel Xeon)."]}}